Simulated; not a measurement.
{"formula": "La2NiPd4As3", "space_group": "P-4m2", "property": "relaxed structure and formation energy", "method": {"name": "r²SCAN", "program": "dft", "known_error": "On magnetic metals in our tests, it missed measured formation enthalpies by 0.08 eV per atom and volumes by 2% on average. Its competing phases and elements may have used any of our builds. Put on one zero, their energies agreed within 0.13 meV per atom in nine of ten, but about one magnetic run in fifty ended in another state."}, "notes": ["A learned potential took the relaxation's first steps, and DFT finished it. No distortion of lower symmetry was looked for, except any that an order of spins or orbitals brings, so the crystal may be unstable against one.", "The hull is built from a list of measured and predicted phases of these elements, in the same method. Most of those were relaxed by a learned potential and then loosely by DFT, which in a few left the potential's cell as it was.", "In our tests the cohesive energies of 22 transition metals missed by 0.4 eV per atom on average, and a compound carries its elements' errors in proportion.", "The states at the Fermi level are averaged over about 0.1 eV.", "A label such as Pd1 counts that element's sites, in the structure's order.", "Our list of phases has no other structure of this formula, so none was compared.", "r²SCAN can give a metal moments that are too large, or that the real one lacks, and can choose the wrong order."], "caution": "Some of these results are doubtful; see the notes after them.", "values": {"formation_energy_eV_per_atom": -0.888, "energy_above_hull_meV_per_atom": 86, "cohesive_energy_eV_per_atom": 4.64, "band_gap_eV": 0.0, "states_at_fermi_level_per_eV_per_atom": 0.53, "unenhanced_sommerfeld_coefficient_mJ_per_K2_per_mol_of_atoms": 1.25, "density_g_per_cm3": 8.6, "volume_Å3_per_atom": 19.05, "magnetic_order": "antiferromagnetic", "kind_of_order_is_decided_in_this_method": false, "net_moment_μB_per_formula_unit": 0.0, "dimensions_of_bonding": 3, "is_polar": false, "nearest_neighbours_Å": {"Ni–Pd": 2.47, "Pd–As": 2.47, "La–As": 3.3}, "neighbours": {"La": "6 As (4 at 3.30 and 2 at 3.31 Å), 2 Ni at 3.31 Å and 8 Pd (4 at 3.33 and 4 at 3.36 Å) [LaAs₆ trigonal prism; 1 more As at 3.87 Å]", "Ni": "4 Pd at 2.47 Å and 4 La at 3.31 Å", "Pd1 and Pd2": "4 As at 2.57 Å, 4 Pd at 3.09 Å and 4 La at 3.33 Å [PdAs₄ tetrahedron, angles 106 to 116°]", "Pd3": "3 As at 2.47 Å, 2 Ni at 2.47 Å and 4 La at 3.36 Å", "As1": "4 Pd at 2.47 Å and 4 La at 3.31 Å [distorted AsPd₄La₄ triangular dodecahedron]", "As2": "5 Pd (1 at 2.47 and 4 at 2.57 Å) and 4 La at 3.30 Å"}, "lowest_mixture_of_other_formulas": [{"formula": "LaPd4As2", "space_group": "P4_2/mnm", "share_of_atoms": 0.467, "formation_energy_eV_per_atom": -0.829, "structure_is_from": "Alexandria"}, {"formula": "LaPdAs", "space_group": "P6_3/mmc", "share_of_atoms": 0.3, "formation_energy_eV_per_atom": -1.398, "structure_is_from": "the Materials Project"}, {"formula": "LaNiPdAs2", "space_group": "P4/nmm", "share_of_atoms": 0.167, "formation_energy_eV_per_atom": -1.007, "structure_is_by_analogy": true}, {"formula": "Ni", "share_of_atoms": 0.067}], "energy_above_that_mixture_meV_per_atom": 86}, "structure": {"cell": {"a": 4.367, "c": 9.99}, "sites": [["La", "2g", 0, 0.5, 0.2484], ["Ni", "1a", 0, 0, 0], ["Pd", "1c", 0.5, 0.5, 0.5], ["Pd", "1d", 0, 0, 0.5], ["Pd", "2g", 0, 0.5, 0.8834], ["As", "1b", 0.5, 0.5, 0], ["As", "2g", 0, 0.5, 0.6362]], "relaxed_in": "r²SCAN", "before_relaxation": {"source": "a calculated one from the Alexandria database", "space_group": "P-4m2", "cell": {"a": 4.365, "c": 10.149}, "sites": [["La", "2g", 0, 0.5, 0.2453], ["Ni", "1a", 0, 0, 0], ["Pd", "1c", 0.5, 0.5, 0.5], ["Pd", "1d", 0, 0, 0.5], ["Pd", "2g", 0, 0.5, 0.8791], ["As", "1b", 0.5, 0.5, 0], ["As", "2g", 0, 0.5, 0.6357]]}}, "notes_on_the_results": {"notes": ["Through its 6 As, La shares faces with 2 La, edges with 2 La and 9 Pd, and corners with 8 La (La–As–La 124 to 139°) and 10 Pd. Through their 4 As, Pd1 and Pd2 each share edges with 4 La and 4 Pd, and corners with 8 La and 8 Pd (Pd–As–Pd 116 to 122°). Through its 3 As, Pd3 shares edges with 5 La, and corners with 2 La and 10 Pd (Pd–As–Pd 103 to 124°). That count leaves out Ni.", "The formation energy is relative to double hcp La, ferromagnetic fcc Ni, fcc Pd (ferromagnetic in r²SCAN, unlike the real metal; the moments lower that metal by about 10 meV per Pd atom) and black As (not its usual form).", "The magnetic order is undecided, since the lowest states are too close to rank with confidence."]}, "run_times": {"relaxation_and_ground_state": ["The learned potential PET-OMat, first guess at the structure, which DFT may not use (10 atoms): 14 s on 4 vCPUs (AMD EPYC).", "r²SCAN single point, 7 runs (10 atoms): from 21 s (64 k-points, spin-polarised) to 89 s (256 k-points, spin-polarised, light settings) on 4 vCPUs (Intel Xeon), summing to 6.2 min.", "r²SCAN single point, 9 runs (spin-polarised): from 21 s (20 atoms, 100 k-points, light settings) to 97 s (20 atoms, 256 k-points) on 16 vCPUs (Intel Xeon), summing to 8.0 min.", "r²SCAN relaxation (10 atoms, 196 k-points, spin-polarised, 5 steps): 32 s on 16 vCPUs (Intel Xeon).", "r²SCAN single point with band energies (20 atoms, 256 k-points, bands at 77 k-points, spin-polarised): 2.2 min on 16 vCPUs (Intel Xeon).", "Together these used 3.3 vCPU-hours."]}}